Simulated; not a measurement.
{"formula": "Y10IrAl3", "space_group": "P6_3/mmc", "property": "vacancy", "of": {"defect": "Al vacancy", "charge": 0}, "method": {"name": "r²SCAN supercell, relaxed in a fixed cell", "program": "dft", "known_error": "In 25 pure metals the vacancy's energy was 0.3 eV from the measured one on average and up to 1.1 eV off; no alloy or metallic compound was checked, and of magnetic compounds only two oxides, whose O vacancies were 0.3 and 0.9 eV too high."}, "notes": ["It is in a supercell of 56 atoms that repeats every 9.6 Å.", "In the compound the chemical potential of Al is at most its element's, and wherever it is lower, the vacancy costs less by as much.", "The values leave out spin–orbit coupling."], "caution": "Some of these results are doubtful; see the notes after them.", "structure": {"cell": {"a": 9.643, "c": 9.621}, "sites": [["Y", "2a", 0, 0, 0], ["Y", "6h", 0.541, 0.082, 0.25], ["Y", "12k", 0.2074, 0.4148, 0.0597], ["Ir", "2c", "1/3", "2/3", 0.25], ["Al", "6h", 0.8871, 0.7742, 0.25]], "relaxed_in": "r²SCAN", "starting_structure": "a calculated one from the Materials Cloud three-dimensional crystals database, as copied in the data set Massive Atomic Diversity"}, "values": {"formation_energy_with_its_atom_put_in_its_element_eV": 1.73, "the_same_with_no_atom_moved_eV": 2.29, "element_as": "fcc Al (space group Fm-3m)", "change_of_net_moment_muB": null}, "ground_state": {"method": "r²SCAN", "program": "dft", "energy_above_hull_meV_per_atom": 8, "magnetic_order": "none"}, "notes_on_the_results": {"notes": ["Relaxing moves the nearest atoms: 10 Y by between 0.49 Å inwards and 0.11 Å outwards; 2 Al by 0.27 Å outwards.", "A learned potential (PET-OMat) gave DFT its first guess, and found no other low minimum by pushing the atoms around this vacancy. From the undistorted crystal, DFT reached the same energy.", "It came out with a moment of 1.4 μB, which isn't settled, since r²SCAN gives false moments to some non-magnetic metals."]}, "run_times": {"this_property": ["The learned potential PET-OMat, relaxations of a supercell with a vacancy (55 atoms, 1 defect position): 32 s on 16 vCPUs (AMD EPYC).", "r²SCAN relaxation in a fixed cell, 5 runs (18 k-points): from 55 s (56 atoms, 5 steps) to 3.9 min (55 atoms, spin-polarised, 4 steps) on 16 vCPUs (AMD EPYC), summing to 10 min.", "r²SCAN single point, 7 runs: from 27 s (28 atoms, 6×6×6 k-mesh) to 10 min (55 atoms, 108 k-points, spin-polarised) on 16 vCPUs (AMD EPYC), summing to 25 min.", "r²SCAN single point (28 atoms, 36 k-points): 29 s on 4 vCPUs (AMD EPYC).", "Together these used 9.6 vCPU-hours.", "Its runs, timed or not, include those on the perfect crystal, but not any shared ones behind its element's energy."]}}